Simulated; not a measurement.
{"formula": "Th3AmO8", "space_group": "R-3m", "property": "magnetic ordering temperature, exchange couplings and magnons", "method": {"name": "r²SCAN linear response, with a classical Monte Carlo", "program": "The DFT code and UppASD 6.0.2", "known_error": "Our tests had too few crystals with such spins to give its error."}, "notes": ["These values belong to the calculated collinear order, which may well not be the real one, and another order would have others.", "The spins are turned slightly, with all the electrons free to relax, and the energy is mapped on E = −Σ J e·e over pairs of unit vectors, so a positive J favours parallel spins.", "The response is on a k-mesh of 100 points, with 252 empty bands and a smearing of 0.05 eV.", "The Curie–Weiss temperature is much rougher than an ordering temperature, and can have the wrong sign where couplings compete.", "With the same couplings, quantum spins S would have mean-field and Curie–Weiss temperatures (S + 1)/S times as large as these classical ones.", "The remaining notes are on the crystal's structure and ground state.", "Nearly all the compounds of Am from which the hull is built are copies of like elements' compounds, so a missing competing phase is likelier than usual.", "A partly filled 5f shell has several states in r²SCAN, and a calculation can end in one that is up to 0.1 eV per atom above the lowest, with another gap and another ranking of the magnetic orders. In our tests against measurement, r²SCAN bound trivalent americium too weakly, by about 0.8 eV for each Am atom, and tetravalent by 0.4. So it can make americium divalent where it really isn't.", "r²SCAN puts the filled 5f levels of americium too high and the empty ones too low, so the real gap may be much wider than r²SCAN's, as it was by 1.5 to 2 eV in our tests of three dioxides.", "r²SCAN can choose the wrong magnetic order, or give one to a crystal that really has none."], "caution": "Some of these results are doubtful; see the notes after them.", "structure": {"cell": {"a": 3.945, "c": 38.091}, "sites": [["Th", "3a", 0, 0, 0], ["Th", "6c", 0, 0, 0.2479], ["Am", "3b", 0, 0, 0.5], ["O", "6c", 0, 0, 0.0641], ["O", "6c", 0, 0, 0.1857], ["O", "6c", 0, 0, 0.312], ["O", "6c", 0, 0, 0.4402]], "relaxed_in": "r²SCAN", "starting_structure": "a guess, made by putting other elements into another crystal's structure, with its cell estimated from like compounds, by learned potentials and a fit to DFT's volumes"}, "values": {"neel_temperature_K": null}, "ground_state": {"method": "r²SCAN", "program": "dft", "energy_above_hull_meV_per_atom": 21, "magnetic_order": "antiferromagnetic"}, "notes_on_the_results": {"notes": ["Because of the f moments of Am, none of the figures below is given as a value.", "In this calculation it is an insulator, with a gap of 0.41 eV. That is judged on a k-mesh, between whose points so narrow a gap may close. Its spins are Am 4.99 μB, with what they induce around them. Spin–orbit coupling is left out, and the functional describes the f moments of Am badly, so what follows may be far from the truth.", "The chief couplings in meV, each with the first atom's number of such neighbours and how their spins lie: Am–Am −5.45 (6 at 3.94 Å, 67% opposed), +0.04 (4 at 6.83 Å, opposed), +0.01 (2 at 6.83 Å, parallel), +0.03 (6 at 7.89 Å, parallel).", "All of one atom's couplings add up to: Am +8.75 meV. In such a sum each counts as positive where it favours this order. The model fades them out between 7 and 14 Å, and each sum is of the faded ones, though the chief couplings are given whole. Pairs that the crystal's symmetry relates have different couplings in this order, which no Heisenberg model on a rigid lattice would give. The couplings are therefore averaged, and then add up to: Am +11.0 meV. In the model, parallel spins lie 22 meV per spin above this order, with the structure held.", "Cooled in UppASD, the model ends in a spiral or canted state, 2.7 meV per spin below this order. That gain is 33.0% of the cooled state's energy. In that state the Am–Am pairs at 3.94 Å that are parallel in this order have a mean cosine of −0.50, and the Am–Am pairs at 3.94 Å that are opposed in this order have a mean cosine of −0.50. That is for the averaged couplings. With those that were calculated, a small turn lowers this order's energy markedly, so a canted state or another order may lie lower.", "In a classical Monte Carlo (UppASD) the cooled state orders at 20 K, against 64 K in mean field. That state isn't the collinear order that was calculated. Couplings from small turns may not hold so far from the calculated order, so they suggest only that turning some spins would lower it. In one direction its order has next to no stiffness, since its layers or chains are hardly coupled or since couplings cancel, and a lone layer or chain of such spins never quite orders. So the Monte Carlo's figure is only an estimate: the temperature at which the order spreads across the finite sample that was simulated, or across one of its layers. Whether and where the real crystal orders would depend on its anisotropy and on quantum fluctuations, which are left out. The Curie–Weiss temperature is −125 K for these classical spins.", "In our tests this response put near neighbours' couplings up to about 4 meV too far in favour of the order that it started from. With couplings as weak as these, that can decide whether the order is stable, and raise its temperature and its magnons' energies and speeds.", "The remaining notes are on the crystal's structure and ground state.", "The ground state's moments on americium are the spins alone, without the orbital moments that spin–orbit coupling brings. The real moments on americium, and their order, may be quite different, or they may vanish.", "Against the structure on which the magnetic orders were first compared, the lowest one's relaxation strains the crystal by up to 1.5% and shifts atoms by up to 0.04 Å."]}, "run_times": {"this_property": ["r²SCAN single point (24 atoms, 49 k-points, spin-polarised, light settings): 48 s on 16 vCPUs (Intel Xeon).", "r²SCAN single point with exchange couplings (24 atoms, 100 k-points, spin-polarised): 8.3 min on 32 vCPUs (Intel Xeon).", "UppASD, classical Heisenberg Monte Carlo temperature scan with the model's ground state (2 spins and 54 couplings per cell, supercells of some thousands of spins): 1.7 min on 16 vCPUs (AMD EPYC).", "Together these used 5.1 vCPU-hours."]}}